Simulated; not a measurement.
{"material": "amorphous SiO₂/largely crystalline HfO₂ with an oxide layer of 75% Mg and 25% Pr", "family": "dipole layers between amorphous silica and largely crystalline hafnia", "design": {"dopant": "Mg", "codopant": "Pr", "share": 25}, "added_cations_1e14_per_cm2": {"Mg": 5.44, "Pr": 1.81}, "method": "Learned potentials made this structure. NEP89 quenched the two films, and PET-MAD relaxed them, and then, with every mass set to 25 u, melted the middle of the stack at 5000 K, held it at 3200 K for 4.5 ps, cooled it to 1400 K in 9 ps and then to 100 K, and relaxed it. r²SCAN in our DFT code at 500 eV (PAW, Γ point, dipole correction) then relaxed it for up to 12 steps, towards 0.12 eV/Å. Atoms tagged 0 stayed where the potentials put them, and those tagged 2 moved as one body. The undoped stacks' and crystalline oxides' values were calculated beforehand in our DFT code, with the same PAW files. A threshold shift is the vacuum step of a blank, which is the same stack with a layer of HfO₂, less this stack's. The learned potential is poor for open 4f shells, so it melted La in place of Pr, and only the DFT relaxation tells the two apart. There Pr is trivalent, with its 4f electrons held in the core, so their levels are left out of the gap.", "check_against_measurements": "This method missed its check: for six elements, differences between mean shifts were 0.32 V off, where 0.25 was allowed and predicting no change gives 0.44. That supports a large change's direction, and not its size. The other quantities are unchecked. No measured shift was compared for Pr.", "limits": "There is no silicon channel, gate metal or fixed charge, and the layer was put at the interface by hand. The potentials have no explicit long-range electrostatics. PET-MAD's energies favour large dipoles more than r²SCAN's do, so it probably exaggerates differences between layers. The slab's free faces can set its gap. The melt's height is fixed by an assumed volume for each oxide, which the added thickness mostly repeats.", "note": "This is one small glass. Its step scatters from glass to glass by 0.6 to 1.2 V, depending on the layer, so only the mean of many is a prediction. A state's shares are as our DFT code divides it among the atoms, and another division would give other shares.", "caution": "Some of these results are doubtful; see the notes after them.", "zero_of_the_shifts": "The blank only adds HfO₂ to HfO₂, which should shift nothing, yet its vacuum step lies 0.26 ± 0.05 V from that of the stack with no layer, for an unknown cause. So the zero of these shifts is unsure by about that much, and those from the blank were mostly more negative than the measured ones.", "threshold_shift_of_all_cells_V": {"mean": -0.412, "standard_error": 0.072, "cells": 128, "mean_from_the_stack_with_no_layer": -0.147}, "r2SCAN": {"vacuum_step_hafnia_less_silica_eV": 0.614, "slab_gap_eV": 3.243, "highest_filled_state_shares": {"Si": 0.0, "O": 0.94, "Hf": 0.04, "Pr": 0.0, "Mg": 0.02}, "lowest_empty_state_shares": {"Si": 0.23, "O": 0.7, "Hf": 0.02, "Pr": 0.01, "Mg": 0.05}, "threshold_shift_V": -2.032, "largest_force_left_eV_per_angstrom": 0.093, "dopants": {"Mg": {"effective_coordination_number": 4.48, "oxygen_bond_angstrom": 2.047, "share_of_its_oxygens_on_Si": 0.5, "share_of_its_oxygens_on_Hf": 0.68}, "Pr": {"effective_coordination_number": 4.71, "oxygen_bond_angstrom": 2.391, "share_of_its_oxygens_on_Si": 0.7, "share_of_its_oxygens_on_Hf": 0.5}}, "Si_O_Si_bridges": 38, "oxygens_on_one_Si": 20, "O_O_bonds": 0}, "structure_from_the_learned_potentials": {"cell_angstrom": [10.5, 10.5, 28.0], "elements": "Si O O Si Si Si Si O O Si Si O Si O O O O O O Si O O Si O O O O Si O Si O Si O O O O O O Si O O O Si O Si O Si Si O Si O Si Si O O Si O O O O O O O Si O Si O O O O O O O O O Hf Hf Hf O O O Hf O Hf O Hf O Hf Hf Hf O O O Hf O O Hf Hf O O Hf Hf O O O Hf O O Hf O O Hf O O O O O Hf Hf O O Hf O O Hf O O Hf Hf O O O O O O O O O O O Hf O O O O Pr Mg Mg O O O Mg O O Mg Mg O O O Mg Pr", "tags": "00011000001101010111011001100101111101110100111110001101111001001010101012121222221222212211211211212121112211121121212211221222211121121121112211111111111111111", "positions_angstrom": [[0.76, 0.581, 5.714], [4.452, 4.374, 7.88], [8.65, 3.185, 6.603], [2.421, 3.784, 11.587], [10.143, 4.673, 10.29], [4.683, 7.5, 6.413], [5.706, 1.906, 5.806], [0.191, 9.733, 6.42], [2.17, 0.05, 5.061], [8.631, 1.666, 6.014], [6.211, 7.331, 10.423], [4.542, 7.302, 10.241], [9.533, 9.768, 7.563], [10.185, 8.638, 10.95], [4.379, 6.017, 5.8], [1.101, 4.172, 10.72], [1.183, 1.844, 6.639], [0.482, 0.654, 11.131], [9.108, 4.089, 11.355], [6.551, 1.825, 13.21], [5.341, 3.475, 5.541], [5.834, 10.484, 9.309], [8.932, 3.682, 12.913], [3.704, 10.429, 7.316], [3.813, 7.754, 7.769], [2.437, 10.089, 12.781], [10.181, 6.284, 10.463], [9.352, 4.511, 7.206], [2.787, 3.875, 5.903], [10.02, 5.686, 15.074], [4.206, 8.718, 5.423], [5.216, 5.496, 16.017], [10.366, 10.047, 8.892], [9.963, 2.545, 13.387], [9.954, 9.912, 13.514], [5.135, 2.564, 13.662], [7.197, 1.58, 5.263], [6.612, 8.818, 11.007], [3.581, 3.412, 8.946], [7.36, 3.244, 12.863], [8.646, 0.603, 7.256], [3.669, 3.984, 10.447], [1.56, 3.396, 6.85], [2.054, 3.38, 8.395], [3.352, 8.04, 9.288], [1.746, 7.367, 11.952], [0.803, 7.428, 10.685], [2.539, 9.663, 14.401], [3.283, 9.465, 10.087], [7.62, 7.162, 7.562], [9.89, 1.242, 5.02], [4.726, 0.668, 8.346], [6.757, 10.409, 10.671], [6.698, 6.353, 11.579], [8.622, 8.436, 7.559], [9.938, 10.164, 10.433], [7.016, 6.978, 9.058], [3.85, 1.758, 9.24], [1.797, 8.285, 14.758], [9.582, 4.357, 8.802], [0.354, 4.46, 6.571], [4.065, 9.815, 14.818], [4.675, 0.869, 5.086], [4.265, 4.461, 6.255], [8.372, 0.098, 10.513], [3.661, 10.243, 5.691], [1.826, 7.447, 9.392], [8.454, 5.859, 6.978], [2.883, 4.845, 12.68], [5.608, 1.663, 7.423], [7.293, 1.032, 14.314], [6.298, 7.531, 6.675], [9.086, 5.033, 13.844], [6.569, 1.44, 22.977], [5.014, 8.416, 19.286], [5.131, 1.439, 21.452], [5.424, 8.298, 14.984], [10.386, 4.934, 21.447], [6.243, 10.188, 21.165], [9.014, 4.933, 22.916], [3.717, 6.694, 20.972], [10.381, 1.438, 21.449], [0.1, 4.87, 19.376], [5.128, 8.44, 21.457], [3.715, 10.192, 20.969], [7.716, 10.187, 22.55], [8.975, 3.178, 20.964], [3.981, 6.706, 18.792], [7.719, 6.686, 22.55], [7.72, 3.183, 22.548], [4.811, 6.762, 16.918], [3.445, 10.352, 17.734], [3.758, 8.444, 22.929], [1.772, 4.359, 16.277], [3.864, 4.822, 15.339], [8.969, 6.688, 20.965], [4.546, 2.692, 15.596], [5.505, 10.144, 18.244], [1.317, 8.439, 22.977], [1.512, 0.3, 15.076], [2.466, 6.688, 22.554], [9.426, 3.339, 18.636], [6.252, 3.187, 21.156], [9.975, 1.489, 19.357], [9.156, 9.936, 16.579], [2.108, 9.827, 19.207], [1.002, 3.186, 21.156], [6.575, 4.935, 22.977], [0.607, 0.933, 13.208], [9.615, 7.245, 15.006], [1.107, 5.466, 14.676], [2.468, 3.186, 22.551], [2.361, 7.859, 18.835], [10.458, 8.6, 19.339], [0.995, 6.688, 21.164], [6.848, 8.742, 13.813], [0.993, 10.189, 21.163], [9.347, 10.201, 18.55], [2.464, 10.19, 22.553], [9.01, 8.438, 22.92], [6.111, 9.321, 16.517], [2.698, 3.465, 19.169], [3.759, 1.439, 22.926], [3.724, 3.185, 20.968], [6.415, 2.879, 18.19], [6.244, 6.689, 21.166], [1.322, 4.936, 22.977], [10.38, 8.439, 21.449], [5.135, 4.936, 21.453], [7.41, 10.217, 18.628], [7.672, 4.213, 18.86], [2.351, 5.354, 17.955], [8.966, 10.189, 20.963], [4.554, 4.813, 19.324], [5.407, 1.497, 19.323], [6.57, 8.438, 22.98], [8.121, 2.125, 17.479], [2.267, 1.516, 19.254], [1.317, 1.442, 22.978], [0.891, 10.367, 17.731], [2.1, 1.295, 17.043], [2.299, 2.249, 12.053], [3.763, 4.937, 22.922], [9.009, 1.433, 22.922], [4.182, 7.355, 13.393], [5.195, 5.147, 12.859], [3.423, 8.481, 11.98], [0.732, 6.701, 19.003], [2.5, 2.589, 15.365], [6.111, 6.17, 14.854], [10.123, 4.875, 16.475], [2.308, 6.604, 13.682], [6.251, 0.958, 11.791], [0.958, 2.959, 17.54], [10.447, 9.111, 15.39], [7.516, 0.44, 16.134], [3.597, 2.908, 17.507], [5.651, 1.449, 16.662], [5.881, 4.102, 16.534], [2.568, 0.662, 10.921], [8.562, 7.876, 12.968]]}, "structure_after_r2SCAN": {"cell_angstrom": [10.5, 10.5, 28.0], "elements": "Si O O Si Si Si Si O O Si Si O Si O O O O O O Si O O Si O O O O Si O Si O Si O O O O O O Si O O O Si O Si O Si Si O Si O Si Si O O Si O O O O O O O Si O Si O O O O O O O O O Hf Hf Hf O O O Hf O Hf O Hf O Hf Hf Hf O O O Hf O O Hf Hf O O Hf Hf O O O Hf O O Hf O O Hf O O O O O Hf Hf O O Hf O O Hf O O Hf Hf O O O O O O O O O O O Hf O O O O Pr Mg Mg O O O Mg O O Mg Mg O O O Mg Pr", "tags": "00011000001101010111011001100101111101110100111110001101111001001010101012121222221222212211211211212121112211121121212211221222211121121121112211111111111111111", "positions_angstrom": [[0.76, 0.581, 5.714], [4.452, 4.374, 7.88], [8.65, 3.185, 6.603], [2.367, 3.578, 11.545], [10.071, 4.488, 10.333], [4.683, 7.5, 6.413], [5.706, 1.906, 5.806], [0.191, 9.733, 6.42], [2.17, 0.05, 5.061], [8.631, 1.666, 6.014], [6.128, 7.144, 10.4], [4.474, 7.083, 10.182], [9.533, 9.768, 7.563], [10.083, 8.442, 10.865], [4.379, 6.017, 5.8], [1.031, 3.973, 10.709], [1.183, 1.844, 6.639], [0.327, 0.446, 11.242], [9.015, 3.772, 11.289], [6.374, 1.581, 13.224], [5.341, 3.475, 5.541], [5.771, 10.375, 9.283], [8.772, 3.392, 12.851], [3.704, 10.429, 7.316], [3.813, 7.754, 7.769], [2.209, 9.817, 12.838], [10.088, 6.082, 10.635], [9.352, 4.511, 7.206], [2.787, 3.875, 5.903], [9.827, 5.367, 15.001], [4.206, 8.718, 5.423], [4.922, 5.097, 16.011], [10.326, 10.028, 8.917], [9.77, 2.254, 13.381], [9.74, 9.591, 13.504], [4.972, 2.343, 13.659], [7.197, 1.58, 5.263], [6.46, 8.636, 11.005], [3.584, 3.394, 8.941], [7.197, 2.972, 12.801], [8.646, 0.603, 7.256], [3.638, 3.94, 10.452], [1.56, 3.396, 6.85], [2.054, 3.38, 8.395], [3.286, 7.88, 9.299], [1.657, 7.172, 11.958], [0.724, 7.238, 10.693], [2.332, 9.281, 14.433], [3.197, 9.264, 10.162], [7.62, 7.162, 7.562], [9.89, 1.242, 5.02], [4.726, 0.668, 8.346], [6.635, 10.22, 10.676], [6.601, 6.13, 11.529], [8.622, 8.436, 7.559], [9.826, 9.994, 10.446], [7.008, 6.918, 9.043], [3.878, 1.768, 9.199], [1.622, 7.888, 14.758], [9.582, 4.357, 8.802], [0.354, 4.46, 6.571], [3.879, 9.426, 14.756], [4.675, 0.869, 5.086], [4.265, 4.461, 6.255], [8.252, -0.108, 10.508], [3.661, 10.243, 5.691], [1.75, 7.266, 9.383], [8.454, 5.859, 6.978], [2.774, 4.601, 12.684], [5.608, 1.663, 7.423], [7.09, 0.754, 14.318], [6.298, 7.531, 6.675], [8.901, 4.773, 13.733], [6.241, 0.952, 22.931], [4.716, 7.953, 19.246], [4.803, 0.95, 21.405], [5.258, 7.897, 14.978], [10.059, 4.446, 21.401], [5.916, 9.699, 21.118], [8.686, 4.444, 22.869], [3.39, 6.206, 20.926], [10.053, 0.95, 21.402], [-0.14, 4.348, 19.33], [4.801, 7.952, 21.411], [3.388, 9.704, 20.923], [7.389, 9.699, 22.503], [8.648, 2.69, 20.918], [3.668, 6.251, 18.762], [7.391, 6.198, 22.504], [7.392, 2.695, 22.501], [4.53, 6.369, 16.906], [3.144, 9.934, 17.712], [3.43, 7.956, 22.883], [1.479, 3.939, 16.241], [3.567, 4.454, 15.325], [8.641, 6.2, 20.919], [4.231, 2.316, 15.563], [5.203, 9.705, 18.247], [0.989, 7.951, 22.93], [1.254, -0.153, 15.138], [2.139, 6.2, 22.508], [9.096, 2.849, 18.614], [5.924, 2.698, 21.11], [9.652, 1.001, 19.305], [8.846, 9.529, 16.549], [1.828, 9.377, 19.176], [0.675, 2.698, 21.11], [6.247, 4.446, 22.931], [0.385, 0.606, 13.32], [9.442, 6.932, 14.939], [0.901, 5.104, 14.609], [2.14, 2.698, 22.504], [2.056, 7.418, 18.832], [10.105, 8.077, 19.285], [0.668, 6.2, 21.117], [6.686, 8.337, 13.823], [0.666, 9.701, 21.117], [9.037, 9.704, 18.524], [2.136, 9.701, 22.507], [8.682, 7.95, 22.874], [5.844, 8.945, 16.514], [2.328, 3.044, 19.16], [3.432, 0.951, 22.88], [3.397, 2.697, 20.922], [6.077, 2.487, 18.199], [5.916, 6.201, 21.12], [0.995, 4.448, 22.93], [10.053, 7.951, 21.403], [4.808, 4.448, 21.407], [7.106, 9.906, 18.574], [7.364, 3.77, 18.888], [2.028, 4.961, 17.913], [8.638, 9.701, 20.916], [4.237, 4.338, 19.271], [5.048, 1.056, 19.284], [6.242, 7.949, 22.934], [7.787, 1.773, 17.405], [1.933, 1.098, 19.201], [0.989, 0.954, 22.932], [0.592, 9.894, 17.703], [1.773, 0.877, 17.037], [2.31, 2.04, 11.948], [3.435, 4.449, 22.876], [8.682, 0.945, 22.876], [4.052, 7.005, 13.37], [5.08, 4.865, 12.837], [3.336, 8.235, 12.049], [0.434, 6.215, 18.935], [2.179, 2.15, 15.275], [5.879, 5.742, 14.876], [9.862, 4.553, 16.392], [2.172, 6.249, 13.681], [6.089, 0.736, 11.791], [0.584, 2.528, 17.449], [10.234, 8.748, 15.452], [7.217, 0.103, 16.156], [3.187, 2.55, 17.434], [5.3, 1.073, 16.631], [5.548, 3.706, 16.565], [2.389, 0.368, 11.051], [8.456, 7.56, 12.914]]}, "notes_on_the_results": {"known_limit": "Where our DFT code holds a lanthanide's 4f shell in the core, it uses pslibrary's PAW files with an added f projector. That projector was set by agreement with VASP, so a repeat in VASP isn't wholly independent. "}, "run_times": ["melt and quench of 2 cells with the learned potential PET-MAD, 64 runs (161 atoms): 2,188 to 4,863 s each on 4 vCPUs (AMD EPYC, Intel Xeon).", "r²SCAN relaxation in our DFT code, 128 runs (161 atoms): 121 to 919 s each on 16 vCPUs (AMD EPYC, Intel Xeon).", "HSE06 single point in our DFT code, 4 runs (161 atoms): 596 to 662 s each on 16 vCPUs (AMD EPYC)."]}